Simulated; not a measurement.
{"formula": "Ca2CuNSe", "space_group": "P4/mmm", "property": "spin–orbit splittings at the band edges", "method": {"name": "r²SCAN with spin–orbit coupling", "program": "dft", "known_error": "In our tests on 11 semiconductors with no atom heavier than tellurium, r²SCAN's split-off energies were typically 5% under the measured ones (in Carrier and Wei, arXiv:cond-mat/0403409), while its gaps are usually too narrow, and its spin splittings have had only one test against measurement (Sakano et al., arXiv:1205.3005)."}, "notes": ["The bands, and so the gap, were made self-consistent with spin–orbit coupling, with no atom moved.", "The crystal has an inversion, which with time reversal keeps every level twofold, so no band's spins are split.", "The remaining notes are on the crystal's structure and ground state.", "r²SCAN puts Cu's and Ag's filled d levels too high, so such a compound's gap is typically 0.6 to 1.1 eV too narrow, and can close."], "values": {"r²SCAN_gap_without_the_coupling_eV": 0.48, "r²SCAN_gap_with_the_coupling_eV": 0.45, "valence_top_at": "Z", "conduction_bottom_at": "Γ", "valence_spin_splitting_meV": 0, "valence_spin_splitting_coefficient_α_eV_Å": 0, "conduction_spin_splitting_meV": 0, "conduction_spin_splitting_coefficient_α_eV_Å": 0}, "structure": {"cell": {"a": 4.934, "c": 3.751}, "sites": [["Ca", "2e", 0, 0.5, 0.5], ["Cu", "1a", 0, 0, 0], ["N", "1b", 0, 0, 0.5], ["Se", "1c", 0.5, 0.5, 0]], "relaxed_in": "r²SCAN", "starting_structure": "a calculated one from the Alexandria database"}, "ground_state": {"method": "r²SCAN", "program": "dft", "energy_above_hull_meV_per_atom": 83, "magnetic_order": "none"}, "notes_on_the_results": {"notes": ["Without the coupling, neither edge is a threefold level that lies clear of the other bands, so no split-off energy is given."]}, "run_times": {"this_property": ["r²SCAN+SOC single point with band energies (5 atoms, 160 k-points, with a search for the band edges over many further k-points): 6 s on 16 vCPUs (AMD EPYC)."]}}